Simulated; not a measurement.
{"formula": "LaRh4Bi12", "space_group": "Im-3", "property": "relaxed structure and formation energy", "method": {"name": "r²SCAN+rVV10", "program": "dft"}, "notes": ["A learned potential took the relaxation's first steps, and DFT finished it. No distortion of lower symmetry was looked for, except any that an order of spins or orbitals brings, so the crystal may be unstable against one.", "The hull is built from a list of measured and predicted phases of these elements, in the same method. Most of those were relaxed by a learned potential and then loosely by DFT, which in a few left the potential's cell as it was.", "In our tests the cohesive energies of 22 transition metals missed by 0.4 eV per atom on average, and a compound carries its elements' errors in proportion.", "Without spin–orbit coupling, which lowers free atoms of Tl, Pb, Bi and Po, the cohesive energy is too high.", "The states at the Fermi level are averaged over about 0.1 eV.", "The formation energy is relative to double hcp La, fcc Rh and rhombohedral Bi.", "Our list of phases has no other structure of this formula, so none was compared."], "caution": "Some of these results are doubtful; see the notes after them.", "structure": {"cell": {"a": 9.736}, "sites": [["La", "2a", 0, 0, 0], ["Rh", "8c", 0.25, 0.25, 0.25], ["Bi", "24g", 0, 0.1591, 0.3344]], "relaxed_in": "r²SCAN+rVV10", "before_relaxation": {"source": "a calculated one from the Alexandria database", "space_group": "Im-3", "cell": {"a": 9.854}, "sites": [["La", "2a", 0, 0, 0], ["Rh", "8c", 0.25, 0.25, 0.25], ["Bi", "24g", 0, 0.1595, 0.334]]}}, "values": {"formation_energy_eV_per_atom": -0.287, "energy_above_hull_meV_per_atom": 34, "cohesive_energy_eV_per_atom": 3.7, "band_gap_eV": 0.0, "states_at_fermi_level_per_eV_per_atom": 0.56, "unenhanced_sommerfeld_coefficient_mJ_per_K2_per_mol_of_atoms": 1.32, "density_g_per_cm3": 11.0, "volume_Å3_per_atom": 27.15, "magnetic_order": "none", "formation_energy_with_spin_orbit_eV_per_atom": -0.237, "band_gap_with_spin_orbit_eV": 0.0, "states_at_fermi_level_with_spin_orbit_per_eV_per_atom": 0.74, "dimensions_of_bonding": 3, "is_polar": false, "nearest_neighbours_Å": {"Rh–Bi": 2.72, "La–Bi": 3.61}, "neighbours": {"La": "12 Bi at 3.61 Å [distorted icosahedron]", "Rh": "6 Bi at 2.72 Å [octahedron, angles 86 to 94°]", "Bi": "2 Rh at 2.72 Å (127° apart), 2 Bi at 3.10 and 3.22 Å and 1 La at 3.61 Å"}, "lowest_mixture_of_other_formulas": [{"formula": "RhBi2", "space_group": "P2_1/c", "share_of_atoms": 0.706, "formation_energy_eV_per_atom": -0.232, "structure_is_from": "the Materials Project"}, {"formula": "LaBi2", "space_group": "C2/m", "share_of_atoms": 0.176, "formation_energy_eV_per_atom": -0.887, "structure_is_from": "our own calculations"}, {"formula": "Bi", "share_of_atoms": 0.118}], "energy_above_that_mixture_meV_per_atom": 34}, "notes_on_the_results": {"notes": ["The values with spin–orbit coupling rest on a further run, with no atom moved. All the others leave it out. In our tests on four compounds of Pb, formation energies lay 0.12 eV per atom below measured enthalpies on average without the coupling, and 0.03 below with it. The coupling's change in the states at the Fermi level is only rough, above all near a band's edge, since its tetrahedra aren't corrected for the bands' curvature.", "The relaxed crystal is itself among the listed phases, one from Alexandria.", "No moments survive from a start with parallel spins.", "Spin–orbit coupling's change in the states at the Fermi level is so large that it may come from a sharp peak in the density of states, and is then unreliable."], "on_the_method": {"known_error": "On compounds with a large volume per atom in our tests, it missed measured formation enthalpies by 0.06 eV per atom and volumes by 1.7% on average. Its competing phases and elements may have used any of our builds. Put on one zero, their energies agreed within 0.13 meV per atom in nine of ten, but about one magnetic run in fifty ended in another state."}}, "run_times": {"relaxation_and_ground_state": ["The learned potential PET-MAD, first guess at the structure, which DFT may not use (17 atoms): 10 s on 4 vCPUs (AMD EPYC).", "r²SCAN+rVV10 single point, 4 runs (17 atoms): from 14 s (3×3×3 k-mesh, spin-polarised) to 27 s (5×5×5 k-mesh, light settings) on 4 vCPUs, summing to 85 s.", "r²SCAN+rVV10 relaxation (17 atoms, 5×5×5 k-mesh, 5 steps): 42 s on 4 vCPUs (Intel Xeon Platinum 8488C).", "r²SCAN+rVV10 single point with band energies (17 atoms, 5×5×5 k-mesh, bands at 35 k-points): 25 s on 4 vCPUs (AMD EPYC 9R45).", "r²SCAN+rVV10 single point with density of states (17 atoms, 4×4×4 k-mesh, 8×8×8 k-mesh for the density of states): 26 s on 4 vCPUs (AMD EPYC 9R45).", "r²SCAN+rVV10+SOC single point with density of states (17 atoms, 4×4×4 k-mesh, 8×8×8 k-mesh for the density of states): 4 s on one H100 GPU.", "Together these used 13 vCPU-minutes and 4 s of an H100."]}}